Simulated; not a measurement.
{"formula": "Bi4V2O11", "space_group": "Cm", "property": "infrared spectrum", "method": {"name": "r²SCAN, from the harmonic vibrations at Γ and the Born charges", "program": "dft", "known_error": "In our tests of r²SCAN on 200 measured infrared and Raman lines of 41 crystals, half of the frequencies were within 1.6% and nine in ten within 7%, soft ones worst, but no intensity was compared with a measurement."}, "notes": ["By symmetry, the optical modes are 26A′ + 22A″, seen in both Raman and infrared spectra.", "Only a few kinds of bond are examined in naming a mode's motion, so it may also stretch others.", "The lines are at their harmonic, transverse frequencies. Stability away from Γ wasn't calculated. Intensities are areas, averaged over directions and for a mole of the formula as it's written. A relative one has the largest as 100. Brackets give the direction of the field that is absorbed. Only the main shares of the kinetic energy are given.", "r²SCAN can greatly overstate the polar distortion of a salt of Pb or Bi, and the frequencies and the static permittivity may then be well off.", "The values leave out spin–orbit coupling.", "The remaining notes are on the crystal's structure and ground state.", "With spin–orbit coupling a gap in r²SCAN is usually too narrow, so it needn't be nearer the real one than the gap without."], "caution": "Some of these results are doubtful; see the notes after them.", "values": {"infrared_active_lines": 48, "strongest_line_cm-1": 750, "its_intensity_km_per_mol": 3121, "total_intensity_km_per_mol": 19801, "highest_polar_longitudinal_frequency_cm-1": 971, "lines": [{"frequency_cm-1": 17, "symmetry": "A″ (∥ b)", "relative_intensity": 0, "raman_active": true, "kinetic_energy": "O 63%, Bi 27%"}, {"frequency_cm-1": 52, "symmetry": "A′ (⊥ b)", "relative_intensity": 2, "raman_active": true, "kinetic_energy": "Bi 80%, O 15%"}, {"frequency_cm-1": 56, "symmetry": "A″ (∥ b)", "relative_intensity": 0, "raman_active": true, "kinetic_energy": "Bi 85%"}, {"frequency_cm-1": 72, "symmetry": "A″ (∥ b)", "relative_intensity": 0, "raman_active": true, "kinetic_energy": "Bi 84%"}, {"frequency_cm-1": 72, "symmetry": "A′ (⊥ b)", "relative_intensity": 9, "raman_active": true, "kinetic_energy": "Bi 52%, O 34%"}, {"frequency_cm-1": 80, "symmetry": "A″ (∥ b)", "relative_intensity": 0, "raman_active": true, "kinetic_energy": "Bi 73%, O 25%"}, {"frequency_cm-1": 80, "symmetry": "A′ (⊥ b)", "relative_intensity": 4, "raman_active": true, "kinetic_energy": "O 80%", "motion": "bends V₂O₇ groups"}, {"frequency_cm-1": 95, "symmetry": "A′ (⊥ b)", "relative_intensity": 9, "raman_active": true, "kinetic_energy": "Bi 61%, O 24%"}, {"frequency_cm-1": 99, "symmetry": "A″ (∥ b)", "relative_intensity": 17, "raman_active": true, "kinetic_energy": "O 48%, Bi 36%, V 16%"}, {"frequency_cm-1": 104, "symmetry": "A′ (⊥ b)", "relative_intensity": 0, "raman_active": true, "kinetic_energy": "Bi 50%, O 43%"}, {"frequency_cm-1": 112, "symmetry": "A″ (∥ b)", "relative_intensity": 0, "raman_active": true, "kinetic_energy": "Bi 75%, O 20%"}, {"frequency_cm-1": 135, "symmetry": "A″ (∥ b)", "relative_intensity": 4, "raman_active": true, "kinetic_energy": "O 46%, Bi 44%"}, {"frequency_cm-1": 139, "symmetry": "A′ (⊥ b)", "relative_intensity": 3, "raman_active": true, "kinetic_energy": "Bi 82%, O 16%"}, {"frequency_cm-1": 142, "symmetry": "A″ (∥ b)", "relative_intensity": 0, "raman_active": true, "kinetic_energy": "Bi 61%, O 37%"}, {"frequency_cm-1": 153, "symmetry": "A″ (∥ b)", "relative_intensity": 0, "raman_active": true, "kinetic_energy": "O 96%", "motion": "bends V₂O₇ groups"}, {"frequency_cm-1": 155, "symmetry": "A′ (⊥ b)", "relative_intensity": 0, "raman_active": true, "kinetic_energy": "O 62%, V 33%", "motion": "turns V₂O₇ groups"}, {"frequency_cm-1": 158, "symmetry": "A′ (⊥ b)", "relative_intensity": 13, "raman_active": true, "kinetic_energy": "Bi 41%, O 39%, V 20%"}, {"frequency_cm-1": 186, "symmetry": "A″ (∥ b)", "relative_intensity": 2, "raman_active": true, "kinetic_energy": "O 84%"}, {"frequency_cm-1": 188, "symmetry": "A′ (⊥ b)", "relative_intensity": 10, "raman_active": true, "kinetic_energy": "O 64%, Bi 33%"}, {"frequency_cm-1": 192, "symmetry": "A′ (⊥ b)", "relative_intensity": 19, "raman_active": true, "kinetic_energy": "O 75%"}, {"frequency_cm-1": 218, "symmetry": "A′ (⊥ b)", "relative_intensity": 4, "raman_active": true, "kinetic_energy": "O 80%, V 17%"}, {"frequency_cm-1": 229, "symmetry": "A″ (∥ b)", "relative_intensity": 1, "raman_active": true, "kinetic_energy": "O 92%"}, {"frequency_cm-1": 261, "symmetry": "A″ (∥ b)", "relative_intensity": 0, "raman_active": true, "kinetic_energy": "O 80%, V 17%", "motion": "bends V₂O₇ groups"}, {"frequency_cm-1": 265, "symmetry": "A′ (⊥ b)", "relative_intensity": 2, "raman_active": true, "kinetic_energy": "O 88%", "motion": "bends V₂O₇ groups"}, {"frequency_cm-1": 285, "symmetry": "A″ (∥ b)", "relative_intensity": 12, "raman_active": true, "kinetic_energy": "O 96%"}, {"frequency_cm-1": 290, "symmetry": "A′ (⊥ b)", "relative_intensity": 22, "raman_active": true, "kinetic_energy": "O 88%", "motion": "bends V₂O₇ groups"}, {"frequency_cm-1": 311, "symmetry": "A′ (⊥ b)", "relative_intensity": 7, "raman_active": true, "kinetic_energy": "O 74%, V 26%", "motion": "bends V₂O₇ groups"}, {"frequency_cm-1": 316, "symmetry": "A″ (∥ b)", "relative_intensity": 0, "raman_active": true, "kinetic_energy": "O 96%", "motion": "stretches Bi–O"}, {"frequency_cm-1": 321, "symmetry": "A″ (∥ b)", "relative_intensity": 2, "raman_active": true, "kinetic_energy": "O 99%", "motion": "bends V₂O₇ groups"}, {"frequency_cm-1": 323, "symmetry": "A′ (⊥ b)", "relative_intensity": 5, "raman_active": true, "kinetic_energy": "O 95%", "motion": "bends V₂O₇ groups"}, {"frequency_cm-1": 340, "symmetry": "A′ (⊥ b)", "relative_intensity": 19, "raman_active": true, "kinetic_energy": "O 92%", "motion": "stretches Bi–O"}, {"frequency_cm-1": 342, "symmetry": "A′ (⊥ b)", "relative_intensity": 8, "raman_active": true, "kinetic_energy": "O 75%, V 24%", "motion": "bends V₂O₇ groups"}, {"frequency_cm-1": 365, "symmetry": "A″ (∥ b)", "relative_intensity": 3, "raman_active": true, "kinetic_energy": "O 85%", "motion": "bends V₂O₇ groups"}, {"frequency_cm-1": 378, "symmetry": "A″ (∥ b)", "relative_intensity": 0, "raman_active": true, "kinetic_energy": "O 80%, V 19%", "motion": "bends V₂O₇ groups"}, {"frequency_cm-1": 386, "symmetry": "A′ (⊥ b)", "relative_intensity": 3, "raman_active": true, "kinetic_energy": "O 98%", "motion": "stretches Bi–O"}, {"frequency_cm-1": 424, "symmetry": "A″ (∥ b)", "relative_intensity": 3, "raman_active": true, "kinetic_energy": "O 92%", "motion": "stretches Bi–O"}, {"frequency_cm-1": 446, "symmetry": "A′ (⊥ b)", "relative_intensity": 51, "raman_active": true, "kinetic_energy": "O 92%", "motion": "stretches Bi–O"}, {"frequency_cm-1": 477, "symmetry": "A′ (⊥ b)", "relative_intensity": 1, "raman_active": true, "kinetic_energy": "V 68%, O 32%", "motion": "stretches V–O symmetrically"}, {"frequency_cm-1": 517, "symmetry": "A″ (∥ b)", "relative_intensity": 4, "raman_active": true, "kinetic_energy": "O 94%", "motion": "stretches Bi–O"}, {"frequency_cm-1": 568, "symmetry": "A′ (⊥ b)", "relative_intensity": 19, "raman_active": true, "kinetic_energy": "O 96%", "motion": "stretches Bi–O"}, {"frequency_cm-1": 580, "symmetry": "A″ (∥ b)", "relative_intensity": 73, "raman_active": true, "kinetic_energy": "O 95%", "motion": "stretches Bi–O"}, {"frequency_cm-1": 750, "symmetry": "A′ (⊥ b)", "relative_intensity": 100, "raman_active": true, "kinetic_energy": "O 78%, V 22%", "motion": "stretches V–O"}, {"frequency_cm-1": 786, "symmetry": "A″ (∥ b)", "relative_intensity": 2, "raman_active": true, "kinetic_energy": "O 64%, V 36%", "motion": "stretches V–O antisymmetrically"}, {"frequency_cm-1": 833, "symmetry": "A″ (∥ b)", "relative_intensity": 99, "raman_active": true, "kinetic_energy": "O 68%, V 31%", "motion": "stretches V–O antisymmetrically"}, {"frequency_cm-1": 857, "symmetry": "A′ (⊥ b)", "relative_intensity": 67, "raman_active": true, "kinetic_energy": "O 79%, V 21%", "motion": "stretches V–O"}, {"frequency_cm-1": 881, "symmetry": "A′ (⊥ b)", "relative_intensity": 9, "raman_active": true, "kinetic_energy": "O 81%, V 19%", "motion": "stretches V–O antisymmetrically"}, {"frequency_cm-1": 937, "symmetry": "A′ (⊥ b)", "relative_intensity": 23, "raman_active": true, "kinetic_energy": "O 82%, V 18%", "motion": "stretches V–O"}, {"frequency_cm-1": 957, "symmetry": "A′ (⊥ b)", "relative_intensity": 0, "raman_active": true, "kinetic_energy": "O 85%", "motion": "stretches V–O"}]}, "structure": {"cell": {"a": 6.054, "b": 14.491, "c": 5.967, "beta": 101.22}, "sites": [["Bi", "4b", 0, 0.1653, 0], ["Bi", "4b", -0.0071, 0.3308, 0.5028], ["V", "2a", 0.4486, 0, 1.0067], ["V", "2a", 0.9811, 0, 0.5337], ["O", "2a", 0.0846, 0, 0.2999], ["O", "2a", 0.2053, 0, 0.7801], ["O", "2a", 0.6775, 0, 0.899], ["O", "4b", 0.2113, 0.2482, 0.8309], ["O", "4b", 0.1438, 0.234, 0.3171], ["O", "4b", 0.3372, 0.3993, 0.5449], ["O", "4b", 0.4376, 0.0995, 0.1566]], "relaxed_in": "r²SCAN", "starting_structure": "a calculated one from the Materials Project"}, "ground_state": {"method": "r²SCAN", "program": "dft", "energy_above_hull_meV_per_atom": 39, "magnetic_order": "none"}, "notes_on_the_results": {"notes": ["The second strongest line, at 833 cm⁻¹, is 99% as strong as the strongest, so a small error could make them change places.", "The Born charges, as means over directions and each element's atoms, are 4.45 for Bi, 4.38 for V and −2.41 for O. A line's dipole needn't follow from the mean Born charges, since their principal values run from 3.40 to 5.58 for Bi and from −5.72 to −0.86 for O.", "The lowest vibration at Γ, at 17 cm⁻¹, is too near zero to tell whether the crystal would distort.", "The stiffness against its softest strain is too small, or too uncertain, to tell whether the structure is mechanically stable.", "The remaining notes are on the crystal's structure and ground state.", "The crystal's relaxation moved far from the starting structure.", "Such an estimate is often off by about 10 meV per atom. The estimate rests on a structure that a learned potential relaxed, and DFT didn't.", "Another structure of this formula, one from the Materials Project in space group P2_1/c, lies 34 meV per atom below the crystal.", "Without spin–orbit coupling, a wide gap in r²SCAN of an oxide of Bi is typically within about 10% of the measured edge of absorption."]}, "run_times": {"this_property": ["r²SCAN DFPT Γ-point phonons, permittivity and Born charges with their ground state (17 atoms, 60 k-points, further k-points of its own for the field's response): 78 s on 16 vCPUs (AMD EPYC)."]}}